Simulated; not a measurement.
{"formula": "Rb2AgHCl6", "space_group": "P2_1/c", "property": "Bader charges", "method": {"name": "r²SCAN+rVV10, with Bader's analysis of the density", "program": "our DFT code", "known_error": "In our tests on over 100 crystals, our DFT code's and VASP's mean charges of an element differed by 0.01 e in the median, and by about 0.3 e at most, in perchlorates, where our DFT code's match a calculation with all the electrons."}, "notes": ["Sites are numbered by element in the order of the structure's list, and are given only where an element's atoms differ by 0.05 e or more.", "A Bader charge is not an oxidation state: in a salt it's usually smaller, and in an alloy it also counts how the atoms share the space.", "Our own script averages the atoms' charges, and gives any maximum of the density on a bond between two like atoms of a non-metal or metalloid to those atoms.", "The remaining notes are on the crystal's structure and ground state.", "The gap of a halide in r²SCAN+rVV10 is typically 25 to 35% too narrow, by our tests."], "structure": {"cell": {"a": 6.675, "b": 7.378, "c": 12.393, "beta": 120.77}, "sites": [["Rb", "4e", 0.2637, 0.0783, 0.7397], ["Ag", "2a", 0, 0, 0], ["H", "2d", 0.5, 0, 0.5], ["Cl", "4e", 0.1849, 0.5515, 0.7147], ["Cl", "4e", 0.3172, 0.6251, 0.0087], ["Cl", "4e", 0.3185, 0.1608, 0.0278]], "relaxed_in": "r²SCAN+rVV10", "starting_structure": "a calculated one from the Alexandria database"}, "values": {"mean_charges_e": {"Rb": 0.88, "Ag": 0.89, "H": 0.42, "Cl": -0.51}, "charges_of_unlike_sites_e": {"Cl1": -0.49, "Cl2": -0.58, "Cl3": -0.46}, "mean_basin_volumes_Å3": {"Rb": 28.3, "Ag": 17.6, "H": 2.5, "Cl": 30.9}}, "ground_state": {"method": "r²SCAN+rVV10", "program": "our DFT code", "energy_above_hull_meV_per_atom": 39, "magnetic_order": "none"}, "run_times": {"this_property": ["Our DFT code, r²SCAN+rVV10 single point with Bader charges (20 atoms, 72 k-points): 24 s on 16 vCPUs (Intel Xeon)."]}}